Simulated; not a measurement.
{"formula": "Cs2SrMnBr6", "space_group": "P-3m1", "property": "magnetic ground state among collinear orders", "method": {"name": "r²SCAN+U+rVV10 (U = 1.7 eV on Mn)", "program": "dft", "known_error": "On oxides and halides with a U in our tests, it told rightly whether a magnet has a net moment or is an antiferromagnet in 158 of 184, missed measured ordered moments by 0.3 μB on average, and gave an order to 10 of 11 that really have none. Its competing phases and elements may have used any of our builds. Put on one zero, their energies agreed within 0.13 meV per atom in nine of ten, but about one magnetic run in fifty ended in another state."}, "notes": ["The moments are spins alone, and a site's is that within a sphere whose radius is about 0.4 of its atom's shortest bond.", "In our tests on five chlorides and bromides, the gap in r²SCAN with a U was up to 1.5 eV too narrow."], "caution": "Some of these results are doubtful; see the notes after them.", "structure": {"cell": {"a": 7.696, "c": 7.119}, "sites": [["Cs", "2d", "1/3", "2/3", 0.2945], ["Sr", "1a", 0, 0, 0], ["Mn", "1b", 0, 0, 0.5], ["Br", "6i", 0.1668, 0.8332, 0.7202]], "relaxed_in": "r²SCAN+U+rVV10 (U = 1.7 eV on Mn)", "starting_structure": "a calculated one from the Alexandria database"}, "values": {"magnetic_order": "antiferromagnetic", "kind_of_order_is_decided_in_this_method": true, "net_moment_μB_per_formula_unit": 0.0, "site_moments_μB": {"Mn": [4.57, -4.57]}, "list_of_orders": [{"order": "the ground state's order (spins opposed in all of the Mn–Mn pairs at 7.12 Å and 2/3 at 7.70 Å)", "energy_meV_per_magnetic_atom": -1.0}, {"order": "spins opposed in none of the Mn–Mn pairs at 7.12 Å and 2/3 at 7.70 Å", "energy_meV_per_magnetic_atom": -0.9}, {"order": "spins opposed in all of the Mn–Mn pairs at 7.12 Å and none at 7.70 Å", "energy_meV_per_magnetic_atom": -0.2}, {"order": "parallel spins", "energy_meV_per_magnetic_atom": 0}]}, "ground_state": {"method": "r²SCAN+U+rVV10", "program": "dft", "energy_above_hull_meV_per_atom": 45}, "notes_on_the_results": {"notes": ["By their coarse meshes of k-points, the list's energies can be several meV off.", "Spins are opposed in all of the Mn–Mn pairs at 7.12 Å and in 2/3 at 7.70 Å. The spins form alternating (011) layers, 4.9 Å apart. With its spins parallel, the net moment is 5.00 μB per formula unit, which counts the spin outside the spheres too. The spins lie 7.1 Å or more apart and hardly couple, so they would be paramagnetic at all but the lowest temperatures.", "This is the lowest state found from four collinear starts. The list's distances and energies, per Mn, are from rougher runs with fewer k-points, on the structure relaxed from parallel spins. With the full k-points, and relaxed only where that promised a gain, this state lies 1.0 meV per Mn below parallel spins. Relaxing this order promised next to no gain, so its structure is the one to which the parallel start relaxed."]}}